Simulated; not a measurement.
{"formula": "AlN", "crystal": "AlN", "space_group": "P6_3mc", "property": "how much a point defect lowers the lattice thermal conductivity", "of": {"defect": "Cl on N's site", "site": "2b (0.3333, 0.6667, 0.3833)", "charge": 2, "unpaired_electrons": 0, "guest's_distance_from_that_site_in_r²SCAN_Å": 0.1, "masses_amu": {"Cl": 35.4, "N": 14.0}, "1e20_per_cm3_as_percent_of_the_atoms": 0.1}, "series": ["Defects on N's site in AlN, at a charge of +2, as scatterers of heat", "Cl on N's site in AlN, at each charge, as a scatterer of heat", "Cl on N's site in different crystals, at a charge of +2, as a scatterer of heat"], "method": {"programs": "VASP 6.6.1 for the forces, phono3py 4.13 for three-phonon scattering and the Boltzmann equation, FourPhonon 1.3 for four-phonon scattering, and our own scripts for the sum over the three lowest branches, isotope scattering (by Tamura's formula), relaxations, force constants and T-matrix", "steps": ["The defect's spin and starting structure were taken from a separate search of ours in VASP, among several structures.", "It was relaxed in r²SCAN in supercells of 72 and 192 sites, and from r²SCAN's structure in HSE06 and in PBEsol in 72, each at that method's own lattice constants, in a uniform background charge. Since one k-point can distort a defect in the small supercell, r²SCAN relaxed it there with 3 symmetric ones, and the force that one alone then leaves was taken out of the other two methods' relaxations. Its distances and stretching constants are given for the large supercell in r²SCAN, and for the small one in the other two.", "In each of those, force constants were calculated for the guest and its first neighbours, and for any far-moved or spin-bearing atoms and their neighbours, by moves of ±0.02 Å, with symmetry used for equivalent atoms. HSE06 and PBEsol take the change from the small supercell to the large one from r²SCAN. Further out, to about 9 Å, the change in the force constants comes from the defect's strain and the pure crystal's third-order constants.", "Each phonon's rate of scattering is the T-matrix's, which holds to all orders for one defect in an endless crystal (after Mingo and others, 2010). It's averaged over the defect's orientations, multiplied by the concentration, and added to the phonon's other rates. A rate that is given for a frequency is a weighted mean over the phonons within about 12% of it, each scaled to it as the fourth power (or within about 20% and as the square, for the pure crystal's). So near a sharp resonance it can be far from the rate at that very frequency. Mass and bonds interfere, so their separate parts don't add up to the whole. A resonance here is a frequency at which one scattering channel's phase shift rises through an odd multiple of π/2, where that channel scatters as strongly as it can. It may be sharp or very broad, and is counted only if the shift goes on by at least 0.1π before it falls back. The shifts are found with the crystal's spectrum smoothed over about 0.2% of its highest frequency, so a resonance that needs a sharper feature of that spectrum, such as a flat band's edge, isn't counted. In 200 tests on coarser grids of frequencies and wavevectors, 96% gave the same result within 3%. In the others the lowest resonance moved by up to 60%, or was found on only one grid.", "The pure crystal was relaxed in each method, at 0 K and with no thermal expansion. HSE06's was relaxed in r²SCAN with the hybrid's change in the forces and stress added, as found in a supercell of 72 atoms.", "Its harmonic force constants come from moving each atom by ±0.02 Å, in r²SCAN in a supercell of 192 atoms. HSE06's and PBEsol's are those, plus the method's own difference from r²SCAN in 72 atoms. Each supercell has one k-point, away from Γ, and a cutoff of 420 eV. The dipoles' long-range part has VASP's Born charges in PBEsol, and the electronic permittivity in r²SCAN from our DFT code. It's multiplied by 1.01 in HSE06 and 0.92 in PBEsol, as fitted to their distant force constants.", "Its third- and fourth-order constants were fitted to the forces in small, randomly shaken supercells, in r²SCAN and in PBEsol. HSE06 has no fit of its own. It takes r²SCAN's, with the third order multiplied by 0.99, the ratio of the two methods' cubic forces in one shaken supercell.", "The conductivity is the lattice's alone, with three-phonon, four-phonon and natural isotope scattering, and is a mean over directions unless one is named. Relaxation times were summed over a mesh of 10,625 wavevectors, except in the three lowest branches, which our own script summed over 6,000 distinct ones that crowd towards Γ. There the three- and four-phonon rates are interpolated, with the three-phonon ones near Γ calculated on meshes two and four times as fine. For longer waves than were calculated, both are taken to fall as the square of the frequency. What the full solution of the Boltzmann equation adds to the relaxation times' result was taken from a mesh of 2,025 wavevectors, and the tunnelling between branches was added."], "known_error": "This method missed our pass mark against measurements at 300 K. For 11 impurities that give few free carriers, r²SCAN's added thermal resistivity is typically off by a factor of 1.6, either way, where the mark was 1.5. The worst three are off by 2.5 to 3, and the conductivity itself typically by 22%. Of 21 pairs of their samples that differ clearly, 15 are in the right order. A twelfth impurity gave no result. It's much worse for dopants that give free carriers. For five in Si, 3C-SiC and GaN, the measured added resistivity is typically four times r²SCAN's, and can be far more, probably because the carriers' own scattering is left out. So these values aren't those of a crystal with that many free carriers. The change in the force constants is cut off beyond the nearest atoms, in every method alike. Against r²SCAN's own forces for a frozen sound wave, on ten dopants, that put the bonds' part of the scattering off by about 10% in the middle of the acoustic band, and by a typical factor of 1.5 (2.7 at worst) at the lowest frequencies tested, either way. Against published calculations of 12 defects, r²SCAN's added resistivity is within 40% for nine. For three shallow dopants it's about two to four times smaller than theirs, which we haven't explained."}, "results": {"r²SCAN": {"mean_conductivity_at_300_K_without_free_carriers_W_per_m_K": {"pure": 339, "1e17 per cm³": 338, "1e18 per cm³": 332, "1e19 per cm³": 286, "1e20 per cm³": 165, "1e21 per cm³": 67.6}, "defects_per_cm3_that_lower_it_by": {"a tenth": 5.6e+18, "half": 9.2e+19}, "with_1e20_defects_per_cm3": {"fall_at_300_K_percent": 51, "added_thermal_resistivity_at_300_K_m_K_per_kW": 3.1, "conductivity_at_300_K_with_part_of_the_scattering_W_per_m_K": {"the change of mass alone": 265, "the change of the bonds alone": 190}, "other_conductivities_W_per_m_K": {"across c, at 300 K": {"pure": 347, "with_defects": 167}, "along c, at 300 K": {"pure": 324, "with_defects": 161}, "at 200 K": {"pure": 724, "with_defects": 263}, "at 400 K": {"pure": 219, "with_defects": 124}, "at 600 K": {"pure": 129, "with_defects": 85.6}, "with boundaries that limit free paths to 20 nm, at 300 K": {"pure": 36.8, "with_defects": 26.7}, "with boundaries that limit free paths to 100 nm, at 300 K": {"pure": 103, "with_defects": 53.3}, "with boundaries that limit free paths to 1000 nm, at 300 K": {"pure": 227, "with_defects": 96.0}}, "below_which_half_of_the_heat_is_carried_by_relaxation_times_at_300_K": {"frequency_THz": {"pure": 5.4}, "free_path_nm": {"pure": 280}}, "mean_scattering_rates_of_phonons_at_300_K_per_ns": {"2 THz": {"by_the_defects": 0.27, "by_their_mass_alone": 0.074, "by_their_bonds_alone": 0.18, "in_the_pure_crystal": 3.2}, "3 THz": {"by_the_defects": 1.9, "by_their_mass_alone": 0.41, "by_their_bonds_alone": 1.1, "in_the_pure_crystal": 7.0}, "4 THz": {"by_the_defects": 13, "by_their_bonds_alone": 5.5, "in_the_pure_crystal": 13}, "6 THz": {"by_the_defects": 180, "by_their_mass_alone": 13, "by_their_bonds_alone": 94, "in_the_pure_crystal": 32}, "8 THz": {"by_the_defects": 140, "by_their_mass_alone": 30, "by_their_bonds_alone": 130, "in_the_pure_crystal": 63}, "12 THz": {"by_the_defects": 140, "by_their_mass_alone": 20, "by_their_bonds_alone": 120, "in_the_pure_crystal": 150}}}, "lowest_resonance": {"frequency_THz": 5.0}, "the_guest's_neighbours": [{"to": "3 Al", "distance_Å": 2.28, "stretching_constant_eV_per_Å2": 4.8}, {"to": "1 Al", "distance_Å": 2.48, "stretching_constant_eV_per_Å2": 1.1}], "N's_neighbours_in_the_pure_crystal": [{"to": "3 Al", "distance_Å": 1.89, "stretching_constant_eV_per_Å2": 9.0}, {"to": "1 Al", "distance_Å": 1.9, "stretching_constant_eV_per_Å2": 8.2}], "principal_stiffnesses_against_moving_that_atom_alone_eV_per_Å2": {"Cl": [9.8, 11.9, 11.9], "N in the pure crystal": [21.3, 22.4, 22.4]}}, "HSE06": {"mean_conductivity_at_300_K_without_free_carriers_W_per_m_K": {"pure": 334, "1e17 per cm³": 334, "1e18 per cm³": 327, "1e19 per cm³": 282, "1e20 per cm³": 162, "1e21 per cm³": 66.3}, "defects_per_cm3_that_lower_it_by": {"a tenth": 5.5e+18, "half": 9.1e+19}, "with_1e20_defects_per_cm3": {"fall_at_300_K_percent": 52, "added_thermal_resistivity_at_300_K_m_K_per_kW": 3.2, "conductivity_at_300_K_with_part_of_the_scattering_W_per_m_K": {"the change of mass alone": 263, "the change of the bonds alone": 187}, "other_conductivities_W_per_m_K": {"across c, at 300 K": {"pure": 342, "with_defects": 164}, "along c, at 300 K": {"pure": 320, "with_defects": 158}, "at 200 K": {"pure": 712, "with_defects": 257}, "at 400 K": {"pure": 216, "with_defects": 122}, "at 600 K": {"pure": 127, "with_defects": 84.4}, "with boundaries that limit free paths to 20 nm, at 300 K": {"pure": 36.8, "with_defects": 26.6}, "with boundaries that limit free paths to 100 nm, at 300 K": {"pure": 102, "with_defects": 52.8}, "with boundaries that limit free paths to 1000 nm, at 300 K": {"pure": 224, "with_defects": 94.4}}, "below_which_half_of_the_heat_is_carried_by_relaxation_times_at_300_K": {"free_path_nm": {"pure": 280}}, "mean_scattering_rates_of_phonons_at_300_K_per_ns": {"2 THz": {"by_the_defects": 0.29, "by_their_mass_alone": 0.076, "by_their_bonds_alone": 0.19, "in_the_pure_crystal": 3.3}, "3 THz": {"by_the_defects": 2.1, "by_their_mass_alone": 0.42, "by_their_bonds_alone": 1.2, "in_the_pure_crystal": 7.1}, "4 THz": {"by_the_defects": 14, "by_their_bonds_alone": 5.9, "in_the_pure_crystal": 14}, "6 THz": {"by_the_defects": 180, "by_their_mass_alone": 13, "by_their_bonds_alone": 110, "in_the_pure_crystal": 32}, "8 THz": {"by_the_defects": 140, "by_their_mass_alone": 28, "by_their_bonds_alone": 130, "in_the_pure_crystal": 65}, "12 THz": {"by_the_defects": 130, "by_their_mass_alone": 19, "by_their_bonds_alone": 120, "in_the_pure_crystal": 150}}}, "lowest_resonance": {"frequency_THz": 5.0}, "the_guest's_neighbours": [{"to": "3 Al"}, {"to": "1 Al"}], "N's_neighbours_in_the_pure_crystal": [{"to": "3 Al", "distance_Å": 1.89, "stretching_constant_eV_per_Å2": 8.8}, {"to": "1 Al", "distance_Å": 1.9, "stretching_constant_eV_per_Å2": 7.9}], "principal_stiffnesses_against_moving_that_atom_alone_eV_per_Å2": {"Cl": [9.8, 11.6, 11.6], "N in the pure crystal": [21.2, 22.4, 22.4]}}, "PBEsol": {"mean_conductivity_at_300_K_without_free_carriers_W_per_m_K": {"pure": 308, "1e17 per cm³": 307, "1e18 per cm³": 301, "1e19 per cm³": 258, "1e20 per cm³": 145, "1e21 per cm³": 58.0}, "defects_per_cm3_that_lower_it_by": {"a tenth": 5.4e+18, "half": 8.4e+19}, "with_1e20_defects_per_cm3": {"fall_at_300_K_percent": 53, "added_thermal_resistivity_at_300_K_m_K_per_kW": 3.6, "conductivity_at_300_K_with_part_of_the_scattering_W_per_m_K": {"the change of mass alone": 242, "the change of the bonds alone": 168}, "other_conductivities_W_per_m_K": {"across c, at 300 K": {"pure": 314, "with_defects": 146}, "along c, at 300 K": {"pure": 297, "with_defects": 144}, "at 200 K": {"pure": 644, "with_defects": 223}, "at 400 K": {"pure": 201, "with_defects": 111}, "at 600 K": {"pure": 118, "with_defects": 77.5}, "with boundaries that limit free paths to 20 nm, at 300 K": {"pure": 35.5, "with_defects": 25.6}, "with boundaries that limit free paths to 100 nm, at 300 K": {"pure": 97.6, "with_defects": 50.1}, "with boundaries that limit free paths to 1000 nm, at 300 K": {"pure": 211, "with_defects": 88.0}}, "below_which_half_of_the_heat_is_carried_by_relaxation_times_at_300_K": {"free_path_nm": {"pure": 260}}, "mean_scattering_rates_of_phonons_at_300_K_per_ns": {"2 THz": {"by_the_defects": 0.37, "by_their_mass_alone": 0.088, "by_their_bonds_alone": 0.25, "in_the_pure_crystal": 3.7}, "3 THz": {"by_the_defects": 2.8, "by_their_mass_alone": 0.49, "by_their_bonds_alone": 1.6, "in_the_pure_crystal": 7.8}, "4 THz": {"by_the_defects": 23, "by_their_mass_alone": 1.8, "by_their_bonds_alone": 8.2, "in_the_pure_crystal": 15}, "6 THz": {"by_the_defects": 150, "by_their_mass_alone": 18, "by_their_bonds_alone": 130, "in_the_pure_crystal": 36}, "8 THz": {"by_the_defects": 150, "by_their_mass_alone": 24, "by_their_bonds_alone": 140, "in_the_pure_crystal": 70}, "12 THz": {"by_the_defects": 120, "by_their_mass_alone": 21, "by_their_bonds_alone": 110, "in_the_pure_crystal": 180}}}, "lowest_resonance": {"frequency_THz": 4.9}, "the_guest's_neighbours": [{"to": "3 Al"}, {"to": "1 Al"}], "N's_neighbours_in_the_pure_crystal": [{"to": "3 Al", "distance_Å": 1.89, "stretching_constant_eV_per_Å2": 8.8}, {"to": "1 Al", "distance_Å": 1.9, "stretching_constant_eV_per_Å2": 7.9}], "principal_stiffnesses_against_moving_that_atom_alone_eV_per_Å2": {"Cl": [9.2, 10.7, 10.7], "N in the pure crystal": [19.9, 21.1, 21.1]}}}, "structure": {"host": {"cell_in_Å": {"r²SCAN": {"a": 3.105, "c": 4.976}, "HSE06": {"a": 3.104, "c": 4.975}, "PBEsol": {"a": 3.113, "c": 4.982}}, "sites_in_r²SCAN": [["Al", "2b", 0.3333, 0.6667, 0.0017], ["N", "2b", 0.3333, 0.6667, 0.3833]], "starting_structure": "a measured one from the Crystallography Open Database"}, "the_guest's_place_in_r²SCAN_as_fractions_of_the_cell": [0.333, 0.667, 0.362], "nearby_atoms_in_r²SCAN_in_Å_from_the_guest_with_x_along_a_and_y_in_the_plane_of_a_and_b": [["Cl", 0.0, 0.0, 0.0], ["Al", 1.84, -1.06, 0.82], ["Al", 0.0, 2.13, 0.82], ["Al", -1.84, -1.06, 0.82], ["Al", 0.0, 0.0, -2.48], ["N", 1.59, -0.92, -2.45], ["N", 0.0, 1.84, -2.45], ["N", -1.59, -0.92, -2.45], ["N", -1.57, 2.71, 0.1], ["N", 1.57, -2.72, 0.09], ["N", 3.13, 0.0, 0.1], ["N", 1.57, 2.71, 0.1], ["N", -3.14, 0.0, 0.1], ["N", -1.57, -2.72, 0.1], ["N", 1.56, -0.9, 2.62], ["N", 0.0, 1.8, 2.62], ["N", -1.56, -0.9, 2.62], ["Al", 0.0, 0.0, 3.21]]}, "notes": {"on all the methods": ["These values are for this defect alone, spread at random, with no clusters or precipitates. The higher concentrations may be far more than the crystal can dissolve.", "A charged defect comes with free carriers or with other defects that balance its charge, and their own scattering is left out, as is any heat that carriers conduct. For a shallow dopant, the free carriers can scatter more than the dopant does.", "The charge's pull on the ions is included only within the supercell. In 16 tests in r²SCAN, carrying it on to 11 Å by Coulomb's law typically raised the added resistivity by about 10% (from −4 to +21%), so it's probably a little low here, unless other charges screen that pull. The rates at the lowest frequencies typically rose by half, and at most nearly threefold, while some others fell. In 56 more tests it moved the lowest resonance by over 10% in about a tenth, and at most by a factor of two.", "Spin–orbit coupling is left out.", "In r²SCAN, the added resistivity at 1e20 per cm³ changes by 1.9% without the finest mesh of wavevectors, by relaxation times.", "The pure crystal's own force constants and scattering rates were calculated once beforehand, in 203 core-hours, which the runs below leave out.", "VASP prints its BRMIX warning once in a charged cell's first, rough run, since that starts from neutral atoms' density. That one is harmless."]}, "run_times": ["r²SCAN relaxation in VASP, 2 runs (72 to 192 atoms): 693 to 1,236 s each on 32 vCPUs (AMD EPYC, Intel Xeon).", "r²SCAN relaxation in VASP (72 atoms): 56 s on 16 vCPUs (Intel Xeon).", "r²SCAN force constants in VASP (72 atoms): 1,261 s on 16 vCPUs (Intel Xeon).", "the change in the force constants, and the supercell's stability, 4 runs: 2 s each on 4 vCPUs (AMD EPYC, Intel Xeon).", "r²SCAN force constants in VASP, 4 runs (192 atoms): 1,095 to 3,081 s each on 32 vCPUs (AMD EPYC, Intel Xeon).", "the T-matrix, and the Boltzmann equation in phono3py, 3 runs: 205 to 285 s each on 16 vCPUs (AMD EPYC, Intel Xeon).", "the scattering's phase shifts, for any resonances, 3 runs: 75 to 103 s each on 16 vCPUs (AMD EPYC).", "HSE06 relaxation in VASP (72 atoms): 337 s on 16 vCPUs (AMD EPYC).", "HSE06 force constants in VASP (72 atoms): 1,443 s on 16 vCPUs (AMD EPYC).", "PBEsol relaxation in VASP (72 atoms): 98 s on 16 vCPUs (AMD EPYC).", "PBEsol force constants in VASP (72 atoms): 346 s on 16 vCPUs (Intel Xeon)."]}